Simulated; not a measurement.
{"formula": "K2Mg3Cl8", "space_group": "C2/m", "property": "lattice thermal conductivity", "of": {"temperature_K": 600}, "method": {"name": "the phonons' Boltzmann equation with three-phonon, four-phonon and isotope scattering, and wave-like tunnelling between branches, on forces from r²SCAN+rVV10", "program": "The DFT code, phono3py 4.13 and FourPhonon 1.3, with our own scripts for the force constants", "known_error": "In our tests near 300 K, some in PBEsol, crystals that were too anharmonic for this method or had imaginary modes came out at 0.3 to 4 times the measured value."}, "notes": ["The crystal is taken as perfectly ordered, and any mixing of its elements on one kind of site, as in a solid solution, would usually lower the conductivity, and greatly if their masses differ widely.", "An element's sites are numbered in the order in which the structure lists them.", "Wavevectors q are in the reciprocal axes of the conventional cell.", "The remaining notes are on the crystal's structure and ground state.", "The gap of a halide in r²SCAN+rVV10 is typically 25 to 35% too narrow, by our tests."], "caution": "Some of these results are doubtful; see the notes after them.", "structure": {"cell": {"a": 14.832, "b": 7.453, "c": 6.423, "beta": 107.76}, "sites": [["K", "4i", 0.2633, 0, 0.8323], ["Mg", "2a", 0, 0, 0], ["Mg", "4h", 0, 0.2611, 0.5], ["Cl", "4i", 0.0972, 0, 0.3998], ["Cl", "4i", 0.3939, 0, 0.5506], ["Cl", "8j", 0.0963, 0.2321, 0.8908]], "relaxed_in": "r²SCAN+rVV10", "starting_structure": "a calculated one from the Open Quantum Materials Database"}, "values": {"conductivity_W_per_m_K": null}, "ground_state": {"method": "r²SCAN+rVV10", "program": "dft", "energy_above_hull_meV_per_atom": 23, "magnetic_order": "none"}, "notes_on_the_results": {"notes": ["The conductivity isn't settled, since in displacements as large as thermal motion's at 600 K the cubic forces are 33.3% of the harmonic ones, and we trust force constants of the lattice at rest only up to 30%. The fitted force constants give no imaginary phonon.", "Its phonons' widths are on average 10.5% of their frequencies, where we trust this perturbation theory only up to 8%. The solution itself came to 0.96 W/(m K), as a mean over directions. That and the figures below may be far off, and count as no values. In our tests, crystals that were too anharmonic mostly came out at 0.4 to 0.9 times their measured conductivities, but CuI at 4 times. The force constants were fitted to the forces in 108 randomly displaced supercells, with Born charges found by perturbation theory with r²SCAN.", "By direction, the solution came to 0.81 W/(m K) along a, 0.95 along b and 1.14 along c, and its principal values are 0.77, 0.95 and 1.14. The lowest lies along the normal to b and c.", "The heat capacity is 1.56 MJ/(m³ K). In displacements as large as classical thermal motion's, the cubic forces are 33% of the harmonic ones. The strongest bonds set that figure, which says little of a loosely held atom. Over all the modes, most of which carry little heat, the phonons' widths are on average 10.5% of their frequencies. Four-phonon collisions make 16% of the scattering of those that carry the heat.", "Half of the heat is carried by phonons below 40 cm⁻¹, and nine tenths below 130, in a spectrum that reaches 380. Half is carried by free paths of over 7.5 nm, in modes that hold 0.94% of the heat capacity. Half is carried by phonons that are faster than 2.3 km/s, and half by those that live longer than 2.7 ps. These medians follow whichever modes still carry the heat, so more scattering can raise them.", "By frequency, in steps of 20 cm⁻¹ from zero, the shares of the heat are 15, 35, 20, 11, 6, 3, 2, 2, 1 and 1%, with 5% above 200. By branch, counted from the lowest at each wavevector, the first 6 carry 22, 25, 26, 6, 2 and 2%, and the other 33 together 17%.", "These are the 8 modes with the largest shares of the heat on this mesh of 810 wavevectors, each with its number of equivalent wavevectors, its frequency, speed and lifetime, and their joint share: branch 3 at q = (0, 1/9, 0), ×2, 22 cm⁻¹, 4.3 km/s, 13 ps, 2.1%; branch 3 at q = (1/5, 1/9, −1/9), ×4, 35 cm⁻¹, 4.3 km/s, 6.6 ps, 2.0%; branch 3 at q = (1/5, 0, 0), ×2, 20 cm⁻¹, 4.2 km/s, 14 ps, 1.9%; branch 3 at q = (1/5, 1/9, 0), ×4, 27 cm⁻¹, 4.2 km/s, 7.0 ps, 1.9%; branch 3 at q = (0, 1/9, 1/9), ×4, 36 cm⁻¹, 4.5 km/s, 5.2 ps, 1.8%; branch 3 at q = (1/5, 0, −1/9), ×2, 30 cm⁻¹, 4.6 km/s, 7.8 ps, 1.7%; branch 2 at q = (0, 1/9, 0), ×2, 13 cm⁻¹, 2.6 km/s, 28 ps, 1.7%; branch 3 at q = (0, 0, 1/9), ×2, 28 cm⁻¹, 4.4 km/s, 8.1 ps, 1.7%. The modes nearest Γ also stand for the longer waves that the mesh misses, so their shares, and those of the lowest frequencies, depend on the mesh. The four-phonon rates are sampled at random, so the lifetime and share of a mode that is scattered mostly that way can be far off.", "It would be 12% higher without four-phonon scattering, the same with one isotope of each element, and the same by relaxation times, which treat every collision as resisting the flow. Tunnelling between modes gives 38% of it, or 0.36 W/(m K), which is left out of the shares of the heat above. Our own correction for the longest sound waves, which phono3py's mesh samples poorly, gives 7% of the conductivity. In grains of 100 nm, whose walls scatter every phonon, it is 0.87 W/(m K), or 91% as much. That includes 0.36 W/(m K) of tunnelling, which was calculated again with the walls' scattering added to the modes' widths. Of the heat in those grains, tunnelling aside, half is carried below 45 cm⁻¹ and nine tenths below 144, and the lowest three branches carry 69%. With tunnelling, the conductivity within such a grain is 0.74 W/(m K) along a, 0.88 along b and 1.04 along c. Tunnelling isn't calculated again for the mean values without four-phonon scattering and with one isotope of each element, but is held at 0.36 W/(m K).", "By the fitted force constants, the lowest optical mode at Γ is 72 cm⁻¹, with 60% of its kinetic energy on Cl (51% on Cl3) and 33% on K; and the lowest mode of the waves that double the cell, at the zone-boundary point q = (1, 0, 0), is 37 cm⁻¹, moving the atoms mostly along b, with 74% of its kinetic energy on Cl (27% on Cl2 and 24% on Cl3) and 24% on Mg (18% on Mg2). Under 40 cm⁻¹ the fit can be off by tens of cm⁻¹, and can hide a weak instability. A mode can be low because its atoms are heavy, so these shares needn't show which atom is held most loosely.", "At 600 K its phonons are strongly damped. Heat then also shifts their frequencies, which is left out, and can change the value by a third or more.", "A separate calculation of its harmonic spectrum, by frozen waves, found no imaginary mode at its own wavevectors."]}, "run_times": {"this_property": ["Drawing of randomly displaced supercells: 1 s on 4 vCPUs (AMD EPYC).", "r²SCAN+rVV10 single point, 42 runs: from 14 s (39 atoms, 2 k-points) to 37 s (52 atoms, 2 k-points) on 4 vCPUs (Intel Xeon), summing to 18 min.", "r²SCAN+rVV10 single point, 70 runs: from 6 s (39 atoms, 2×2×2 k-mesh) to 26 s (65 atoms, 4 k-points) on 16 vCPUs, summing to 15 min.", "r²SCAN DFPT permittivity and Born charges with their ground state (13 atoms, 30 k-points, further k-points of its own for the field's response): 7 s on 16 vCPUs (AMD EPYC).", "phono3py and FourPhonon, phonon Boltzmann transport with three-phonon scattering and randomly sampled four-phonon processes, after a fit of force constants to given forces (13 atoms, 810 three-phonon q-points): 8.0 min on 16 vCPUs (AMD EPYC).", "Together these used 7.2 vCPU-hours."]}}